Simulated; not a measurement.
{"formula": "Y3In11", "space_group": "Immm", "property": "relaxed structure and formation energy", "method": {"name": "r²SCAN", "program": "dft", "known_error": "On alloys and other crystals with few anions or none in our tests, it missed measured formation enthalpies by 0.05 eV per atom and volumes by 1.5% on average. Its competing phases and elements may have used any of our builds. Put on one zero, their energies agreed within 0.13 meV per atom in nine of ten, but about one magnetic run in fifty ended in another state."}, "notes": ["The hull is built from a list of measured and predicted phases of these elements, in the same method. Most of those were relaxed by a learned potential and then loosely by DFT, which in a few left the potential's cell as it was.", "In our tests the cohesive energies of 22 transition metals missed by 0.4 eV per atom on average, and a compound carries its elements' errors in proportion.", "The states at the Fermi level are averaged over about 0.1 eV.", "A label such as Y1 counts that element's sites, in the structure's order.", "The formation energy is relative to hcp Y (ferromagnetic in r²SCAN, unlike the real metal; the moments lower that metal by about 40 meV per Y atom) and tetragonal In.", "Our list of phases has no other structure of this formula, so none was compared."], "structure": {"cell": {"a": 4.484, "b": 12.271, "c": 13.168}, "sites": [["Y", "2a", 0, 0, 0], ["Y", "4i", 0, 0, 0.3118], ["In", "2d", 0.5, 0, 0.5], ["In", "4h", 0, 0.1818, 0.5], ["In", "8l", 0, 0.2811, 0.1519], ["In", "8l", 0, 0.3829, 0.3546]], "relaxed_in": "r²SCAN", "before_relaxation": {"source": "a guess, made by putting other elements into a known structure and scaling its cell", "space_group": "Immm", "cell": {"a": 4.603, "b": 11.082, "c": 13.918}, "sites": [["Y", "2a", 0, 0, 0], ["Y", "4i", 0, 0, 0.3193], ["In", "2d", 0.5, 0, 0.5], ["In", "4h", 0, 0.2084, 0.5], ["In", "8l", 0, 0.2755, 0.1455], ["In", "8l", 0, 0.3751, 0.3388]]}}, "values": {"formation_energy_eV_per_atom": -0.295, "energy_above_hull_meV_per_atom": 157, "cohesive_energy_eV_per_atom": 3.06, "band_gap_eV": 0.0, "states_at_fermi_level_per_eV_per_atom": 0.45, "unenhanced_sommerfeld_coefficient_mJ_per_K2_per_mol_of_atoms": 1.06, "density_g_per_cm3": 7.01, "volume_Å3_per_atom": 25.88, "magnetic_order": "none", "dimensions_of_bonding": 3, "is_polar": false, "nearest_neighbours_Å": {"In–In": 2.87, "Y–In": 3.28}, "neighbours": {"Y1": "12 In (8 at 3.28 and 4 at 3.99 Å)", "Y2": "14 In (12 at 3.33 to 3.53 and 2 at 4.04 Å)", "In1": "8 In (4 at 3.16 and 4 at 3.35 Å) and 4 Y at 3.34 Å [cuboctahedron]", "In2": "8 In (4 at 3.04, 2 at 3.12 and 2 at 3.16 Å) and 2 Y at 3.33 Å", "In3": "8 In at 2.95 to 3.50 Å and 4 Y (2 at 3.53, 1 at 3.99 and 1 at 4.04 Å) [1 more In at 4.00 Å]", "In4": "5 In at 2.87 to 3.12 Å and 4 Y (2 at 3.28 and 2 at 3.45 Å)"}, "lowest_mixture_of_other_formulas": [{"formula": "YIn3", "space_group": "Pm-3m", "share_of_atoms": 0.857, "formation_energy_eV_per_atom": -0.528, "structure_is_from": "the Materials Project"}, {"formula": "In", "share_of_atoms": 0.143}], "energy_above_that_mixture_meV_per_atom": 157}, "notes_on_the_results": {"notes": ["DFT reaches this structure both by itself and after a learned potential has taken the relaxation's first steps. No distortion of lower symmetry was looked for, except any that an order of spins or orbitals brings, so the crystal may be unstable against one.", "No lower state came from starting with parallel or opposed spins."]}, "run_times": {"relaxation_and_ground_state": ["The learned potential PET-MAD, first guess at the structure, which DFT may not use (14 atoms): 13 s on 4 vCPUs (AMD EPYC).", "r²SCAN single point, 3 runs (14 atoms): from 17 s (24 k-points, spin-polarised) to 19 s (96 k-points, light settings) on 4 vCPUs, summing to 55 s.", "r²SCAN single point, 9 runs: from 6 s (14 atoms, 96 k-points, spin-polarised, light settings) to 15 s (28 atoms, 48 k-points, spin-polarised, light settings) on 16 vCPUs, summing to 1.7 min.", "r²SCAN relaxation, 3 runs (14 atoms): from 9 s (135 k-points, 6 steps) to 20 s (288 k-points, 5 steps) on 16 vCPUs (AMD EPYC), summing to 41 s.", "r²SCAN relaxation (14 atoms, 40 k-points, 5 steps): 17 s on 4 vCPUs (AMD EPYC).", "r²SCAN single point with band energies (14 atoms, 135 k-points, bands at 118 k-points): 21 s on 16 vCPUs (Intel Xeon).", "Together these used 50 vCPU-minutes."]}}